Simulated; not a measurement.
{"formula": "Mg3FeAl9Si5", "space_group": "P-62m", "property": "optical response and colour of a metal", "method": {"name": "r²SCAN", "program": "dft", "known_error": "In our tests on 21 metals, its reflectance near 633 nm missed the measured one by 4 percentage points in the median, but by 19 to 28 in copper, TiN and AuAl₂, and in an earlier test by 38 in VN."}, "notes": ["The spectrum is that of independent particles, without local fields or spin–orbit coupling. The free electrons' damping isn't calculated, but taken as 0.1 eV. The transitions between bands are smeared by 0.1 eV, and their lifetimes, which would smooth peaks and dips, are left out.", "A reflectance is a flat surface's at normal incidence, and the colour is that of its mirror reflection in daylight. They and ε are means over polarisations. The film is free-standing and has that mean ε, and the sunlight is AM1.5G. The sphere is far smaller than the wavelength, and a value for a range is a mean over photon energy. The dip is the lowest clear local minimum from 390 to 750 nm, and its place is only rough.", "The lowest plasmon is taken as the first energy at which ε₁ rises through zero with an ε₂ under 2, or under 5 if that zero is sharp. The strongest peak of energy loss can lie far higher. Over 8 eV ε₁ often grazes zero, so the plasmon can be many eV wide, and another zero could have counted. Its energy hasn't been tested against measurement.", "The remaining notes are on the crystal's structure and ground state.", "r²SCAN puts the magnetic metals Cr, Fe and Co too low in energy beside many of their compounds, so one that has been made can seem unstable, most of all where that element is among its competing phases."], "values": {"unscreened_plasma_energy_of_free_electrons_eV": 2.99, "least_unscreened_plasma_energy_over_polarisations_eV": 2.89, "polarisation_of_plasmon_and_onset": "none, as they are those of the mean ε", "lowest_plasmon_eV": 16.6, "interband_onset_eV": null, "reflectance_percent": {"450 nm": 64, "550 nm": 60, "633 nm": 54, "650 nm": 54}, "permittivity_at_633_nm": {"ε1": 17, "ε2": 27}, "dip_in_reflectance": {"wavelength_nm": 650, "reflectance_percent": 54}, "interband_ε2": {"0.5 eV": 41, "0.75 eV": 55, "1 eV": 47, "1.25 eV": 42, "1.5 eV": 29, "2 eV": 28, "3 eV": 38, "5 eV": 6.5}, "colour_CIELAB": {"L*": 81, "a*": -2, "b*": -4, "C*": 5}, "sunlight_absorbed_by_an_opaque_piece_percent": 40, "daylight_through_a_10_nm_film_percent": 10, "width_of_hyperbolic_range_eV": 0.0, "absorption_of_a_small_sphere_in_water_um2_per_um3": {"400 to 700 nm": 6.1, "700 to 1350 nm": 3.5}, "mean_interband_ε2_from_800_to_2500_nm": 44}, "structure": {"cell": {"a": 6.588, "c": 7.839}, "sites": [["Mg", "3f", 0.4173, 0, 0], ["Fe", "1b", 0, 0, 0.5], ["Al", "3g", 0.3751, 0, 0.5], ["Al", "6i", 0.7507, 0, 0.2784], ["Si", "1a", 0, 0, 0], ["Si", "4h", "1/3", "2/3", 0.2614]], "relaxed_in": "r²SCAN", "starting_structure": "a measured one from the Crystallography Open Database"}, "ground_state": {"method": "r²SCAN", "program": "dft", "energy_above_hull_meV_per_atom": 32, "magnetic_order": "none"}, "notes_on_the_results": {"notes": ["The free electrons' plasma energy is 2.99 eV (3.0 across c and 2.9 along c). The mean ε₁ first rises through zero at 0.33 eV, but with an ε₂ of 43 that is too damped to count as a plasmon. The lowest zero that is sharp, or has little loss, is the plasmon at 16.60 eV.", "Up to 8 eV, the mean ε₂ of the transitions between bands has local peaks of 56 at 0.8 eV and 42 at 2.6 eV. It is already over 1 at 0.3 eV, the lowest energy that is looked at, so no onset is given. A clear window, in which it stays under 1 just above the plasmon, is looked for only where the plasmon lies under 5 eV.", "At 633 nm, depending on the polarisation, it reflects 55% across c and 52% along c, a contrast of 2 points by the unrounded values.", "The absorption of a small sphere of it in water has no strong, clear peak between 0.5 and 5 eV, but rises to 36 μm² per μm³ by 5 eV. The sphere's plasmon needs ε₁ near −3.5 and a small ε₂.", "From 2.70 eV to 3.13 eV, ε₁ is negative for one polarisation and positive for another, and that is the widest of several such stretches. But to count as hyperbolic it has to be larger in size than ε₂ in both, and no such range is 0.05 eV wide. Within that stretch it comes nearest at 2.99 eV, where ε is −17 + 42i across c and 13 + 32i along c."]}, "run_times": {"this_property": ["r²SCAN single point with independent-particle optics (18 atoms, 294 k-points, 93 empty bands): 37 min on 4 vCPUs (AMD EPYC)."]}}